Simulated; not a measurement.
{"formula": "HfNbMo4", "space_group": "F-43m", "property": "optical response and colour of a metal", "method": {"name": "r²SCAN", "program": "dft", "known_error": "In our tests on 21 metals, its reflectance near 633 nm missed the measured one by 4 percentage points in the median, but by 19 to 28 in copper, TiN and AuAl₂, and in an earlier test by 38 in VN."}, "notes": ["The spectrum is that of independent particles, without local fields or spin–orbit coupling. The free electrons' damping isn't calculated, but taken as 0.1 eV. The transitions between bands are smeared by 0.1 eV, and their lifetimes, which would smooth peaks and dips, are left out.", "A reflectance is a flat surface's at normal incidence, and the colour is that of its mirror reflection in daylight. They and ε are means over polarisations. The film is free-standing and has that mean ε, and the sunlight is AM1.5G. The sphere is far smaller than the wavelength, and a value for a range is a mean over photon energy.", "The lowest plasmon is taken as the first energy at which ε₁ rises through zero with an ε₂ under 2, or under 5 if that zero is sharp. The strongest peak of energy loss can lie far higher. Over 8 eV ε₁ often grazes zero, so the plasmon can be many eV wide, and another zero could have counted. Its energy hasn't been tested against measurement."], "values": {"unscreened_plasma_energy_of_free_electrons_eV": 4.7, "lowest_plasmon_eV": 20.68, "interband_onset_eV": null, "reflectance_percent": {"450 nm": 64, "550 nm": 64, "633 nm": 63, "650 nm": 63}, "permittivity_at_633_nm": {"ε1": 6.3, "ε2": 42}, "interband_ε2": {"0.5 eV": 31, "0.75 eV": 29, "1 eV": 31, "1.25 eV": 40, "1.5 eV": 42, "2 eV": 41, "3 eV": 26, "5 eV": 14}, "colour_CIELAB": {"L*": 84, "a*": 0, "b*": 0, "C*": 0}, "sunlight_absorbed_by_an_opaque_piece_percent": 37, "daylight_through_a_10_nm_film_percent": 10, "absorption_of_a_small_sphere_in_water_um2_per_um3": {"400 to 700 nm": 7.7, "700 to 1350 nm": 2.5}, "mean_interband_ε2_from_800_to_2500_nm": 35}, "structure": {"cell": {"a": 7.491}, "sites": [["Hf", "4a", 0, 0, 0], ["Nb", "4c", 0.25, 0.25, 0.25], ["Mo", "16e", 0.6248, 0.6248, 0.6248]], "relaxed_in": "r²SCAN", "starting_structure": "a calculated one from the Alexandria database"}, "ground_state": {"method": "r²SCAN", "program": "dft", "energy_above_hull_meV_per_atom": 83, "magnetic_order": "none"}, "notes_on_the_results": {"notes": ["The mean ε₁ first rises through zero at 0.74 eV, but with an ε₂ of 35 that is too damped to count as a plasmon. The lowest zero that is sharp, or has little loss, is the plasmon at 20.68 eV.", "Up to 8 eV, the mean ε₂ of the transitions between bands has a local peak of 50 at 1.7 eV. It is already over 1 at 0.3 eV, the lowest energy that is looked at, so no onset is given. A clear window, in which it stays under 1 just above the plasmon, is looked for only where the plasmon lies under 5 eV.", "The absorption of a small sphere of it in water has no strong, clear peak between 0.5 and 5 eV, but rises to 38 μm² per μm³ by 5 eV. The sphere's plasmon needs ε₁ near −3.5 and a small ε₂."]}, "run_times": {"this_property": ["r²SCAN single point with independent-particle optics (6 atoms, 8×8×8 k-mesh, 111 bands, k·p interpolation between the k-points): 60 s on 4 vCPUs (Intel Xeon)."]}}